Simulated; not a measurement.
{"formula": "Ti3MoZn", "space_group": "Cmcm", "property": "Bader charges", "method": {"name": "r²SCAN, with Bader's analysis of an all-electron density by linearised augmented plane waves (LAPW), on the structure that was relaxed by PAW", "program": "The DFT code, after a first analysis in the DFT code", "known_error": "LAPW is used since a first analysis by PAW showed a very flat density between the atoms. There a small change of the density can create, remove or multiply the electrons outside the atoms, and the DFT code warns that even a small error or strain can change an atom's charge by over 1 e. We give no figure for LAPW's own error, and these values are for one functional, one volume and one k-mesh, and for its default basis. A larger basis can still change or remove a faint maximum."}, "notes": ["Sites are numbered by element in the order of the structure's list, and are given only where an element's atoms differ by 0.05 e or more.", "A Bader charge is not an oxidation state: in a salt it's usually smaller, and in an alloy it also counts how the atoms share the space.", "Our own script averages the atoms' charges, and gives any maximum of the density on a bond between two like atoms of a non-metal or metalloid to those atoms.", "Electrons between the atoms, as in an electride, count as an atom's unless the density has a maximum there."], "values": {"mean_charges_e": {"Ti": 0.84, "Mo": -1.42, "Zn": -0.98}, "charges_of_unlike_sites_e": {"Ti1": 0.76, "Ti2": 1.15, "Ti3": 0.62}, "mean_basin_volumes_Å3": {"Ti": 12.6, "Mo": 23.0, "Zn": 17.4}, "electrons_outside_the_atoms_per_formula_unit": 0.13}, "structure": {"cell": {"a": 4.337, "b": 16.748, "c": 4.342}, "sites": [["Ti", "4c", 0, 0.0549, 0.25], ["Ti", "4c", 0, 0.2499, 0.25], ["Ti", "4c", 0, 0.4442, 0.25], ["Mo", "4c", 0, 0.8461, 0.25], ["Zn", "4c", 0, 0.6541, 0.25]], "relaxed_in": "r²SCAN", "starting_structure": "a calculated one from the Alexandria database"}, "ground_state": {"method": "r²SCAN", "program": "dft", "energy_above_hull_meV_per_atom": 29, "magnetic_order": "none"}, "notes_on_the_results": {"notes": ["The density has maxima away from the nuclei, whose 0.13 electrons per formula unit belong to no atom.", "Those maxima are faint: on the way to a nearby nucleus the density falls by at most 0.15%. The charges of a formula unit's atoms add up to the electrons outside the atoms, and so depend on them too.", "A run by PAW on the same build, with a cutoff of 700 eV, has 0.12 electrons per formula unit outside the atoms, and the same charges within 0.01 e."]}, "run_times": {"this_property": ["r²SCAN single point with Bader charges (10 atoms, 540 k-points): 57 s on 4 vCPUs (AMD EPYC).", "r²SCAN all-electron LAPW single point with Bader charges (10 atoms, 540 k-points): 5.4 min on 4 vCPUs (Intel Xeon).", "r²SCAN single point with Bader charges (10 atoms, 540 k-points, 700 eV cutoff): 2.7 min on 4 vCPUs (Intel Xeon).", "Together these used 36 vCPU-minutes."]}}